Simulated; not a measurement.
{"formula": "Ta2ZnAl3", "space_group": "P6_3/mmc", "property": "Bader charges", "method": {"name": "r²SCAN, with Bader's analysis of the density", "program": "our DFT code", "known_error": "In our tests on over 100 crystals, our DFT code's and VASP's mean charges of an element differed by 0.01 e in the median, and by about 0.3 e at most, in perchlorates, where our DFT code's match a calculation with all the electrons."}, "notes": ["A Bader charge is not an oxidation state: in a salt it's usually smaller, and in an alloy it also counts how the atoms share the space.", "Our own script averages the atoms' charges, and gives any maximum of the density on a bond between two like atoms of a non-metal or metalloid to those atoms.", "Electrons between the atoms, as in an electride, count as an atom's unless the density has a maximum there.", "The values leave out spin–orbit coupling."], "caution": "Some of these results are doubtful; see the notes after them.", "structure": {"cell": {"a": 5.108, "c": 8.069}, "sites": [["Ta", "4f", "1/3", "2/3", 0.0658], ["Zn", "2a", 0, 0, 0], ["Al", "6h", 0.8286, 0.6572, 0.25]], "relaxed_in": "r²SCAN", "starting_structure": "a calculated one from the Alexandria database"}, "values": {"mean_charges_e": {"Ta": 0.25, "Zn": -1.5, "Al": null}, "mean_basin_volumes_Å3": {"Ta": 18.5, "Zn": 18.2, "Al": 10.6}, "electrons_outside_the_atoms_per_formula_unit": null}, "ground_state": {"method": "r²SCAN", "program": "our DFT code", "energy_above_hull_meV_per_atom": 35, "magnetic_order": "none"}, "notes_on_the_results": {"notes": ["The density has maxima away from the nuclei, whose 1.13 electrons per formula unit belong to no atom.", "Some are so faint that a small change of the density could remove them. Al has +0.71 e with them and about +0.33 without, so its charge is not settled.", "The basins leave out 5% of the cell, where the density is under 0.001 electrons per bohr³ or belongs to no atom."]}, "run_times": {"this_property": ["Our DFT code, r²SCAN single point with Bader charges (12 atoms, 600 k-points): 62 s on 4 vCPUs (AMD EPYC)."]}}